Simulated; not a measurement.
{"fragment": "COOH", "formula": "CHO2", "covered_by": "Cl*, 6 in the cell, or 5.3 a nm²", "face": "Mo(110)", "about": "Part of a network of reactions for the thermal atomic layer deposition of Mo on itself. The slab was cut from the crystal at rev-vdW-DF2's lattice (a = 3.149 Å), and is 6.7 Å thick, with its lowest 50% of atoms held. In rev-vdW-DF2's tests of this slab with Cl, CO and an adatom, a finer k-mesh than the energies' moved an energy of adsorption by up to 0.03 eV (1.5%), a wider cell (where the site was the same) by 0.02 eV (0.8%), and more held layers by 0.02 eV (0.9%), where the percentages are of those energies' mean size. ", "method": "Plane-wave PAW DFT in our DFT code. rev-vdW-DF2 made the structures and vibrations, from starts that learned potentials proposed, and r²SCAN+rVV10, optB88-vdW and RPBE are single points on those structures. optB88-vdW is close kin to rev-vdW-DF2, so their agreement shows little. RPBE has no dispersion, so it binds large fragments too weakly, to the slab and to each other. A star marks what is adsorbed. Energies are electronic, with no zero-point energy unless they say so. PET-MAD ran with D3 dispersion. The slab is Mo64, with its lowest 32 atoms held, in a cell of 1.12 nm² by 22.5 Å, with a dipole correction. Its k-mesh is 2×2 shifted for structures and 3×3 for energies, which are extrapolated from a Gaussian smearing of 0.2 eV. Each energy had a search for lower electronic states. rev-vdW-DF2's also tested for a magnet, and the other methods have spin only where it found one. In a bond or a structure the slab's atoms are marked (s) and the layer's (l), and z is from the slab's highest atom under the layer alone. Atoms count as bonded within 1.22 times the sum of their covalent radii plus 0.1 Å, and hollows of different stacking aren't told apart. Wavenumbers are with the slab held still, so by the reduced mass the stretch of a bond to one of its atoms is too low, by up to about half where that atom is much the lighter. The layer is held still too, so the stretch of a heavy atom's bond to one of its light atoms can be several times too low. The layer's copies are spectators, and whatever the equation names is added to them. Every structure has that same count, which stay whole on the slab but are arranged anew, and its energy is taken against the layer alone, as its own search arranged it, which needn't be the lowest way. What is added can squeeze the spectators into the rest of a small cell, which can cost more than on a wide face at this coverage. Only a metal atom that is added, bare or in a complex, may bond to spectators, and not if one of its ligands is their like. Any other bond to one counts as another species, and so as another step. Whether such a layer would form, or last at a process's temperature, isn't tested here.", "the_layer_alone_in_rev-vdW-DF2": {"copies_by_their_bonds": {"Cl to 3 Mo": 6}}, "known_errors": ["Against 9 binding energies of H, O and small molecules on Ru, Rh and Ir, derived from measurements, the mean absolute error was 0.33 eV (29% of the mean size) in rev-vdW-DF2, 0.49 (43%) in r²SCAN+rVV10, 0.33 (29%) in optB88-vdW and 0.29 (25%) in RPBE. In rev-vdW-DF2, all of them were too strong. RPBE's error is mostly that of NH₃ and two alkanes, which it binds too weakly or not at all. In rev-vdW-DF2, 7 differences between them of over 0.2 eV (0.61 on average) were 25% off, and 100% had the right sign. So rev-vdW-DF2 missed our pass mark (0.2 eV and 25%, with differences under 50% off and 85% right in sign). Trends between faces are barely tested. No measured case had a halogen, a precursor or a large ligand, or was on Mo or a compound.", "That check is of clean faces. Among spectators only two values were checked, water's binding among O on Ru and CO's barrier to burning among O on Rh (with 0.44 of a layer, against the measured 0.5), and the mean absolute error was 0.18 eV (20% of the mean size) in rev-vdW-DF2, 0.33 (37%) in r²SCAN+rVV10, 0.18 (21%) in optB88-vdW and 0.27 (30%) in RPBE. These are too few for a pass.", "A lower arrangement may exist. A fragment that is no step's reactant has seldom had such a start.", "Of 161 random states and tops on covered faces, a search twice as long from another seed found one lower by over 0.1 eV for 29 (18%), by 1.12 eV at most, and only a higher one for 25. It found one for 1 of the 2 that had none.", "In 14 random cases with no spin in the narrower cells, VASP's r²SCAN+rVV10 gave the saddles' heights over their two ends within 0.008 eV of this program's on average (1.0% of their mean size), and 0.04 eV at worst."], "search": "The learned potential PET-MAD relaxed 72 starts, and then 32 changes to the lowest. Some were set aside, as it broke up (5 starts). Another learned potential relaxed the lowest again. DFT relaxed 5 of the proposed structures.", "reaction": "2 H2O(g) + CH4(g) → COOH* + 3.5 H2(g)", "its_energy_eV": {"covered": {"rev-vdW-DF2": 0.96, "r²SCAN+rVV10": 1.0, "optB88-vdW": 0.92, "RPBE": 2.15, "range": "1.23 eV, 98% of their mean size (0.08 eV without RPBE)", "signs": "agree"}, "clean": {"rev-vdW-DF2": 0.56, "r²SCAN+rVV10": 0.6, "optB88-vdW": 0.51, "RPBE": 1.54}}, "rise_from_the_clean_face_eV": {"rev-vdW-DF2": 0.41, "r²SCAN+rVV10": 0.39, "optB88-vdW": 0.41, "RPBE": 0.61, "range": "0.22 eV, 48% of their mean size (0.02 eV without RPBE)", "signs": "agree"}, "in_rev-vdW-DF2": {"bonded": "O to 3 Mo; C to 3 Mo", "bonded_on_the_clean_face": "O to 3 Mo; C to 3 Mo", "bonds_to_the_slab_Å": {"O1–Mo(s)": [2.12, 2.34, 2.36], "C2–Mo(s)": [2.15, 2.4, 2.4]}, "own_bonds_Å": {"O1–C2": 1.38, "C2–O3": 1.35, "O3–H4": 0.98}, "bader_charge_e": -1.0, "bader_charges_e": {"O1": -1.15, "C2": 0.65, "O3": -1.07, "H4": 0.57}, "work_function_eV": {"the_layer_alone": 4.61, "with_it": 4.43}, "wavenumbers_cm-1": "100 208 232 256 299 382 482 633 903 1132 1269 3536", "to_the_nearest_spectators_Å": ["O1–Cl(l) 3.11", "O1–Cl(l) 3.12", "C2–Cl(l) 3.25"], "structure_Å": "O1 0.00 0.00 1.32; C2 1.11 -0.79 1.53; O3 1.35 -0.96 2.85; H4 0.66 -0.48 3.35; Mo(s) 1.65 0.93 -0.05; Mo(s) -0.33 -1.88 -0.06; Mo(s) -1.28 0.87 -0.13; Mo(s) 2.33 -1.67 0.00; Cl(l) -1.85 -2.42 1.93; Cl(l) 1.64 2.59 1.90; Cl(l) 3.69 -2.74 1.84"}, "run_times": ["a search for a fragment's layers with the learned potential PET-MAD (80 atoms): 1,005 s on 16 vCPUs (AMD EPYC).", "anneals by molecular dynamics, and relaxations with a learned potential, and not DFT (70 atoms): 75 s on one shared H100.", "relaxations with a learned potential, and not DFT, 2 runs (70 to 74 atoms): 1 s each on one shared H100.", "rev-vdW-DF2 relaxation of a slab in our DFT code, 9 runs (70 to 74 atoms): 36 to 186 s each on 16 vCPUs (AMD EPYC, Intel Xeon).", "rev-vdW-DF2 single point on a slab in our DFT code, with a search for lower electronic states, 4 runs (70 to 74 atoms): 20 to 421 s each on 16 vCPUs (AMD EPYC).", "a search for a fragment's poses with the learned potential PET-MAD (68 atoms): 92 s on 16 vCPUs (AMD EPYC).", "a search for a fragment's poses among spectators with the learned potential PET-MAD (74 atoms): 176 s on 16 vCPUs (AMD EPYC).", "r²SCAN+rVV10 single point on a slab in our DFT code, with a search for lower electronic states, 2 runs (70 to 74 atoms): 107 to 171 s each on 16 vCPUs (AMD EPYC).", "optB88-vdW single point on a slab in our DFT code, with a search for lower electronic states, 2 runs (70 to 74 atoms): 40 to 64 s each on 16 vCPUs (AMD EPYC).", "RPBE single point on a slab in our DFT code, with a search for lower electronic states, 2 runs (70 to 74 atoms): 29 to 63 s each on 16 vCPUs (AMD EPYC).", "rev-vdW-DF2 force constants of an adsorbate by finite differences in our DFT code (74 atoms): 410 s on 16 vCPUs (AMD EPYC)."]}